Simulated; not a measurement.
{"formula": "HfP2S6", "space_group": "Fdd2", "property": "point defect", "of": {"defect": "S vacancy", "site": ["S", "16b", 0.0137, 0.2226, 0.9858]}, "method": {"name": "HSE06 supercell at one k-point, with the atoms held where r²SCAN+rVV10 left them after a search in PBEsol, and corrected for its size", "program": "VASP 6.6.1, with our DFT code for the band gap and the permittivities, and pydefect 0.10.1 for the correction", "known_error": "Seven anion vacancies' levels were 0.5 eV from measured ones on average."}, "notes": ["VASP then ran HSE06 on four of the defect's structures and on the perfect cell, with the atoms held. Those are the states that were stable in r²SCAN or might become so, and the hybrid hasn't tested any other charge. The valence-band top is the perfect cell's highest level, moved by r²SCAN's step from its k-point to the true top, and the gap of 3.2 eV is HSE06's by our DFT code. These values leave out spin–orbit coupling, which hardly changes the ground state's gap.", "The remaining notes are on the crystal's structure and ground state.", "The gap in r²SCAN+rVV10 is typically 20 to 30% too narrow, by our tests."], "caution": "Some of these results are doubtful; see the notes after them.", "values": {"host_band_gap_eV": 3.25, "stable_charges": null, "transition_levels": [{"charges": "+1/0", "above_valence_band_eV": 0.08, "below_conduction_band_eV": 3.17}, {"charges": "0/-2", "above_valence_band_eV": null, "below_conduction_band_eV": null}]}, "structure": {"cell": {"a": 7.678, "b": 11.352, "c": 21.563}, "sites": [["Hf", "8a", 0, 0, 0], ["P", "16b", 0.1121, 0.0615, 0.1615], ["S", "16b", 0.0137, 0.2226, 0.9858], ["S", "16b", 0.0091, 0.2254, 0.1694], ["S", "16b", 0.012, 0.2726, 0.331]], "relaxed_in": "r²SCAN+rVV10", "starting_structure": "a calculated one from the Materials Project"}, "ground_state": {"method": "r²SCAN+rVV10", "program": "our DFT code", "energy_above_hull_meV_per_atom": 0, "magnetic_order": "none"}, "notes_on_the_results": {"notes": ["From another starting structure this defect rearranged the whole cell, so a lower form exists, its energies are upper limits, and its levels may be wrong.", "Charges from +2 to −2 were calculated, in a supercell of 54 atoms whose images lie 11.4 Å apart. There, at one mean-value k-point, away from Γ, VASP relaxed ten defect structures with PBEsol, and then, with r²SCAN+rVV10, the best at each charge that the defect held. A relaxation stops, often at its first step in the second functional, once it is predicted to gain under 4 meV more in the first or 8 meV in the second, and that gain is counted. One that runs out of steps may have up to 50 meV left. The size correction (after Kumagai and Oba) uses a static permittivity of 5.4 to 10.0 by axis. Of three sites it is on the one that is lowest at a charge of 0, by 0.17 and 0.35 eV in PBEsol. Its other charges were started only there, and on another site its levels may differ.", "The study in r²SCAN has these doubts. At a charge of −2, but for the move of the conduction-band bottom to HSE06's, electrons are bound hardly more deeply than in the perfect crystal, if at all, and may lie on the host. So that charge isn't counted. Whether a charge more negative than 0 is stable isn't known, since that turns on an energy that this method can't give. The hybrid ran only on its structures, so a level beside a charge of −2 isn't settled here either.", "As the Fermi level rises through the gap, the defect's charge seems to go from +1 to 0, then −2. (+1/0) lies 0.08 eV above the valence-band top and 3.17 eV below the conduction-band bottom. (0/−2) isn't settled, and came out 2.89 eV above the valence-band top and 0.35 eV below the conduction-band bottom. It takes more than one electron at once (negative U), and there the charge −1 lies 0.12 eV higher.", "Counting from the valence-band top, the study from r²SCAN+rVV10's energies, in the same gap, has (+1/0) at 0.17 eV; (0/−2) at 2.87 eV. Not all of that study's levels are settled.", "At a charge of 0, its nearest P (at first 2.02 Å away) moves about 0.1 Å inwards. At a charge of +1, with one unpaired electron and 57% of the atoms' spin on one P and one S, its nearest P (at first 2.02 Å away) moves about 0.15 Å outwards. At a charge of −2, its nearest P (at first 2.02 Å away) moves about 0.05 Å inwards.", "The level (+1/0) lies so near the valence-band top that the charge +1 may not be stable. HSE06 often makes so wide a gap too narrow, by a few tenths of an eV or, in the widest, by over 2 eV, so levels may lie further from one edge or both than is given, and one just inside the true gap may be missed.", "Another form of this crystal is 4 meV per atom lower, so this one may be unstable to a distortion that this supercell can't hold.", "The remark that a lower form exists rests on a run at a charge of −4, beyond the charges that were calculated here. So a further charge may be stable, but that doesn't show a lower form at any of these."]}, "run_times": {"this_property": ["Our DFT code, r²SCAN single point, 2 runs (18 atoms): 12 s (24 k-points) and 31 s (96 k-points) on 4 vCPUs (AMD EPYC).", "Our DFT code, r²SCAN single point with band energies, 2 runs (18 atoms, 24 k-points): 13 s (bands at 31 k-points) and 16 s (bands at 54 k-points) on 16 vCPUs (AMD EPYC).", "Our DFT code, r²SCAN single point with band energies, 2 runs (18 atoms): 20 s (24 k-points, bands at 10 k-points) and 27 s (63 k-points, bands at 4 k-points) on 4 vCPUs (AMD EPYC).", "Our DFT code, HSE06 single point with band energies (18 atoms, 24 k-points, bands at 4 k-points): 3.0 min on 16 vCPUs (AMD EPYC).", "Our DFT code, r²SCAN DFPT Γ-point phonons, permittivity and Born charges with their ground state (18 atoms, 32 k-points, further k-points of its own for the field's response): 75 s on 16 vCPUs (AMD EPYC).", "pydefect, finite-size charge corrections, 13 runs: 2 to 4 s each on 4 vCPUs, summing to 33 s.", "Its runs, timed or not, include those on the perfect crystal, and the semilocal search for the defect's structures."]}}